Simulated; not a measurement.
{"formula": "BaAu(HF2)F4", "space_group": "P-1", "property": "electric field gradients and quadrupole couplings", "method": {"name": "r²SCAN", "program": "dft", "known_error": "These runs use's own PAW data, which differ from the ground state's."}, "notes": ["The gradients are for atoms at rest. Vzz is the tensor's principal value of largest size. A coupling is the size of eQVzz/h, for the isotope's tabulated quadrupole moment Q (Stone, IAEA, INDC(NDS)-0833, 2021). A site's number counts its element's sites in the structure's order.", "Spin–orbit coupling is left out, which can move the gradients at and beside Au. In our tests it moved some heavy elements' by next to nothing, and Bi's in Bi₂Se₃ by over half.", "Our tests had no ²H.", "The remaining notes are on the crystal's structure and ground state.", "In our tests on compounds of Rh, Ir, Pd, Pt or Au with oxygen or a halogen, the gap in r²SCAN was typically 30 to 50% narrower than HSE06's, which may itself be too wide.", "With spin–orbit coupling a gap in r²SCAN is usually too narrow, so it needn't be nearer the real one than the gap without."], "values": {"sites": {"Ba": {"Vzz_1e21_V_per_m2": 6.1, "asymmetry": 0.46, "isotope": "137Ba", "quadrupole_coupling_size_MHz": 34.8, "highest_NQR_line_MHz": 18.0}, "Au": {"Vzz_1e21_V_per_m2": -18.1, "asymmetry": 0.52, "Vzz_axis": "at 88° to its shortest bond (to F)", "isotope": "197Au", "quadrupole_coupling_size_MHz": 240, "highest_NQR_line_MHz": 125}, "H": {"Vzz_1e21_V_per_m2": 0.65, "asymmetry": 0.07, "isotope": "2H", "quadrupole_coupling_size_MHz": 0.045, "highest_NQR_line_MHz": 0.035}, "F1": {"Vzz_1e21_V_per_m2": 22.0, "asymmetry": 0.1}, "F2": {"Vzz_1e21_V_per_m2": 22.9, "asymmetry": 0.12}, "F3": {"Vzz_1e21_V_per_m2": 10.2, "asymmetry": 0.12}}}, "structure": {"cell": {"a": 4.615, "b": 5.029, "c": 6.28, "alpha": 97.32, "beta": 110.77, "gamma": 90.72}, "sites": [["Ba", "1a", 0, 0, 0], ["Au", "1h", 0.5, 0.5, 0.5], ["H", "1e", 0.5, 0.5, 0], ["F", "2i", 0.144, 0.581, 0.2452], ["F", "2i", 0.2619, 0.1694, 0.469], ["F", "2i", 0.4835, 0.717, 0.9643]], "relaxed_in": "r²SCAN", "starting_structure": "a calculated one from the Alexandria database"}, "ground_state": {"method": "r²SCAN", "program": "dft", "energy_above_hull_meV_per_atom": 11, "magnetic_order": "none"}, "notes_on_the_results": {"notes": ["By Löwdin's projections in the DFT code, Au's d orbitals hold 8.83 electrons, and dxy + dx²−y² − (dxz + dyz)/2 − dz² is −0.89, with z along the axis of Vzz. These counts move charge from anions to cations, so they compare only between sites with like neighbours, and to about 0.03 electron. A positive imbalance makes Vzz more positive, but uneven p orbitals, which aren't counted, often outweigh it.", "The gradient at Au is less sure than the known error says. Those of linear gold(I) were 11 to 38% too small, and those of square-planar gold(III) up to 1.9 mm/s off, most of all where the measured one is near zero."]}, "run_times": {"this_property": ["r²SCAN single point with electric field gradients (9 atoms, 320 k-points): 41 s on 4 vCPUs (Intel Xeon).", "r²SCAN single point (9 atoms, 320 k-points): 16 s on 16 vCPUs (Intel Xeon).", "Together these used 7.0 vCPU-minutes."]}}